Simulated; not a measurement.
{"formula": "CaSiN2", "space_group": "Pbca", "property": "an insulator's quasiparticle gap, as photoemission measures it", "method": {"name": "G₀W₀, starting from the crystal as relaxed in r²SCAN", "program": "dft", "settings": {"start": "HSE06"}, "as_run": ["G₀W₀ from HSE06, by the DFT code, on the structure that r²SCAN relaxed in the DFT code, with the screening's full dependence on frequency and without spin–orbit coupling or phonons."], "by_quantity": ["band gap, least direct gap: G₀W₀ from HSE06"], "in_general": "One step of many-body perturbation theory corrects a starting functional's band edges for screened exchange and correlation. Excitons, phonons and spin–orbit coupling, which usually lower absorption edges, are left out. Started from r²SCAN it averaged 0.1 eV above 24 simple solids' measured gaps, and started from HSE06 0.3, scattering by 0.2. From r²SCAN, shallow filled d levels left gaps too narrow, by 1.4 eV in CuCl and 0.5 in ZnO, probably partly because our basis is incomplete. The DFT code calculates the quasiparticle levels. Our own scripts extrapolate them in plane waves and k-points, interpolate the corrections onto the crystal's denser bands, and for heavy atoms may estimate spin–orbit coupling from its effect in r²SCAN.", "caveats": ["Those differ slightly, which adds to the error of any difference between the runs, and can by itself fail a check."]}, "notes": ["G₀W₀ from HSE06, by the DFT code, on the structure that r²SCAN relaxed in the DFT code, with the screening's full dependence on frequency and without spin–orbit coupling or phonons."], "caution": "Some of these results are doubtful; see the notes after them.", "structure": {"cell": {"a": 5.121, "b": 10.196, "c": 14.788}, "sites": [["Ca", "8c", 0.1521, 0.2257, 0.1875], ["Ca", "8c", 0.241, 0.509, 0.5651], ["Si", "8c", 0.1837, 0.23, 0.4373], ["Si", "8c", 0.2272, 0.5163, 0.812], ["N", "8c", 0.0949, 0.5232, 0.2156], ["N", "8c", 0.1486, 0.7231, 0.0354], ["N", "8c", 0.1953, 0.5732, 0.4091], ["N", "8c", 0.2234, 0.1799, 0.8382]], "relaxed_in": "r²SCAN", "starting_structure": "a measured one from the Crystallography Open Database"}, "values": {"band_gap_by_G₀W₀_from_HSE06_in_eV": 5.52, "least_direct_gap_by_G₀W₀_from_HSE06_in_eV": 5.55, "excess_of_the_least_direct_gap_over_the_band_gap_by_G₀W₀_from_HSE06_in_eV": 0.03}, "notes_on_the_results": {"notes": ["Band gap by G₀W₀: 5.52 eV, indirect, from a point near k = (0.17, 0, 0) to Γ. At their nearest, the two edges' k-points lie 0.20 Å⁻¹ apart. The least direct gap is 5.55 eV, at Γ. Here k is in the reciprocal axes of the conventional cell.", "In HSE06, G₀W₀'s two edge states lie 4.74 eV apart. With bare exact exchange in place of HSE06's exchange and correlation they would lie 12.1 eV apart, so screening takes back 6.5 eV. The quasiparticles' weights Z are 0.80 at the top and 0.84 at the bottom.", "Convergence: 8 k-points, with the screening and the empty bands cut off at 100 eV, give an unconverged 5.26 eV. Extrapolating the mesh, from 4 and 8 points, changes that by −0.01 eV. Extrapolating the basis, by runs with harder PAW files and cutoffs of up to 260 eV on a coarser mesh, from r²SCAN, and by a remainder that is fitted to higher cutoffs in small cells, changes it by +0.28 eV. An edge lies between the mesh's points, where the correction is interpolated. The numerical error is about ±0.07 eV, mostly from the basis."], "on_the_method": {"caveats": ["An edge lies between the mesh's points, where the correction is interpolated. The numerical error is about ±0.07 eV, mostly from the basis."], "uncertainty_of_the_calculation": {"band gap": "0.07 eV"}}}, "run_times": {"this_calculation": ["G₀W₀@HSE06 quasiparticle energies with their ground state (64 atoms, 4 k-points, 1,945 bands, 100 eV screening cutoff): 2.1 min on 16 vCPUs (AMD EPYC).", "G₀W₀@HSE06 quasiparticle energies with their ground state (64 atoms, 8 k-points, 1,945 bands, 100 eV screening cutoff): 3.3 min on 60 vCPUs (AMD EPYC).", "G₀W₀@r²SCAN quasiparticle energies with their ground state (64 atoms, 2 k-points, 1,945 bands, 100 eV screening cutoff): 42 s on 16 vCPUs (AMD EPYC).", "G₀W₀@r²SCAN quasiparticle energies with their ground state (64 atoms, 2 k-points, 2,078 bands, 105 eV screening cutoff): 15 min on 16 vCPUs (Intel Xeon).", "G₀W₀@r²SCAN quasiparticle energies with their ground state, 2 runs (64 atoms, 2 k-points): 17 min (3,908 bands, 165 eV screening cutoff) and 1.9 h (7,542 bands, 260 eV screening cutoff) on 60 vCPUs (AMD EPYC).", "r²SCAN single point with band energies (64 atoms, 16 k-points, bands at 2 k-points): 23 s on 16 vCPUs (AMD EPYC).", "Together these used 139 vCPU-hours."]}}